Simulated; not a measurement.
{"formula": "Ho2Si4CN6", "space_group": "P2_1/c", "property": "point defect", "of": {"defect": "C on N's site", "site": ["N", "4e", 0.4598, 0.7126, 0.9902]}, "method": {"name": "DD-RSH-CAM supercell at one k-point, with the atoms held where r²SCAN left them after a search in PBEsol, and corrected for its size", "program": "VASP 6.6.1, with our DFT code for the band gap and the permittivities, and pydefect 0.10.1 for the correction"}, "notes": ["Only the nearest neighbours are listed, so longer bonds may be left out.", "The remaining notes are on the crystal's structure and ground state.", "Ho is calculated as trivalent, with its 4f electrons held in the core, so their moment and levels are left out. Its PAW file is pslibrary's, regenerated with an added f projector that was set by agreement with VASP.", "The gap in r²SCAN is usually too narrow, but the 4f levels that are left out, above all Pr's and Tb's, can really lie inside a wide gap, and make the real one narrower still."], "structure": {"cell": {"a": 5.901, "b": 9.9, "c": 11.839, "beta": 119.6}, "sites": [["Ho", "4e", 0.1552, 0.0877, 0.4175], ["Ho", "4e", 0.1707, 0.0669, 0.9057], ["Si", "4e", 0.1786, 0.2269, 0.6589], ["Si", "4e", 0.2974, 0.7046, 0.8234], ["Si", "4e", 0.3354, 0.7124, 0.5792], ["Si", "4e", 0.4957, 0.521, 0.2502], ["C", "4e", 0.475, 0.7089, 0.247], ["N", "4e", 0.0056, 0.2099, 0.0014], ["N", "4e", 0.021, 0.2388, 0.2466], ["N", "4e", 0.2023, 0.0532, 0.6362], ["N", "4e", 0.2561, 0.5348, 0.7769], ["N", "4e", 0.4409, 0.5445, 0.6009], ["N", "4e", 0.4598, 0.7126, 0.9902]], "relaxed_in": "r²SCAN", "starting_structure": "a calculated one from the Materials Project"}, "values": {"host_band_gap_eV": 5.0, "stable_charges": [1, 0, -1], "transition_levels": [{"charges": "+1/0", "above_valence_band_eV": 0.59, "below_conduction_band_eV": 4.42}, {"charges": "0/-1", "above_valence_band_eV": 1.91, "below_conduction_band_eV": 3.1}]}, "ground_state": {"method": "r²SCAN", "program": "our DFT code", "energy_above_hull_meV_per_atom": 0, "magnetic_order_without_4f_moments": "none"}, "notes_on_the_results": {"notes": ["Charges from +1 to −1 were calculated, in a supercell of 104 atoms whose images lie 11.5 Å apart. There, at one mean-value k-point, away from Γ, VASP relaxed twelve defect structures with PBEsol, and then, with r²SCAN, the best at each charge that the defect held. A relaxation stops, often at its first step in the second functional, once it is predicted to gain under 4 meV more in the first or 8 meV in the second, and that gain is counted. One that runs out of steps may have up to 50 meV left. The size correction (after Kumagai and Oba) uses a static permittivity of 14.0 to 18.9 by axis. Of three sites it is on the one that is lowest at a charge of −1, by 0.06 and 0.33 eV in PBEsol. Its other charges were started only there, and on another site its levels may differ. Of the six sites that N has, only three were calculated.", "VASP then ran DD-RSH-CAM on four of the defect's structures and on the perfect cell, with the atoms held. Those are the states that were stable in r²SCAN or might become so, and the hybrid hasn't tested any other charge. The valence-band top is the perfect cell's highest level, moved by r²SCAN's step from its k-point to the true top, and the gap of 5.0 eV is DD-RSH-CAM's by our DFT code. The 4f electrons of Ho are held in the core, so any band edge, level or trapping that they would bring is left out. DD-RSH-CAM's share of exact exchange falls from 100% at short range to 19% at long range, which is the inverse of the crystal's electronic permittivity, and is half way between at 0.3 Å.", "As the Fermi level rises through the gap, the defect's charge goes from +1 to 0, then −1. (+1/0) lies 0.59 eV above the valence-band top and 4.42 eV below the conduction-band bottom. (0/−1) lies 1.91 eV above the valence-band top and 3.10 eV below the conduction-band bottom.", "Counting from the valence-band top, the study from r²SCAN's energies, in HSE06's gap of 4.4 eV, has (+1/0) at 0.49 eV; (0/−1) at 1.62 eV. That puts (+1/0) 3.93 eV and (0/−1) 2.80 eV below HSE06's conduction-band bottom.", "At a charge of −1, it has 2 Si at 1.77 Å and 1 Ho at 2.30 Å, where N had 2 Si at 1.72 Å and 1 Ho at 2.33 Å, and lies 0.3 Å off the site. At a charge of 0, with one unpaired electron and 56% of the atoms' spin on one C, it has 2 Si at 1.80 Å and 1 Ho at 2.40 Å, where N had 2 Si at 1.72 Å and 1 Ho at 2.33 Å. At a charge of +1, it has 2 Si at 1.81 Å and 1 Ho at 2.44 Å, where N had 2 Si at 1.72 Å and 1 Ho at 2.33 Å."], "on_the_method": {"known_error": "This sort of defect wasn't checked systematically, but donors' levels deeper than 0.1 eV were 0.4 eV from measured ones on average, and anion vacancies' 0.2 eV."}}, "run_times": {"this_property": ["Our DFT code, r²SCAN DFPT permittivity and Born charges with their ground state (52 atoms, 16 k-points, 72-point k-mesh for the field's response in a reduced basis): 18 min on 16 vCPUs (Intel Xeon).", "Our DFT code, RPA@r²SCAN dielectric matrix at one q-point with its ground state (52 atoms, 2 k-points, 2,509 empty bands, 100 eV screening cutoff): 4.0 min on 16 vCPUs (Intel Xeon).", "Our DFT code, DD-RSH-CAM single point (52 atoms, 8 k-points): 6.8 min on 16 vCPUs (Intel Xeon).", "Our DFT code, DD-RSH-CAM's screened stand-in single point with band energies (52 atoms, 8 k-points, bands at 2 k-points): 5.9 min on 16 vCPUs (Intel Xeon).", "Our DFT code, r²SCAN single point (52 atoms, 16 k-points): 12 s on 16 vCPUs (Intel Xeon).", "Our DFT code, HSE06 single point with band energies (52 atoms, 8 k-points, bands at 2 k-points): 5.1 min on 16 vCPUs (Intel Xeon).", "Our DFT code, r²SCAN single point with band energies (52 atoms, 45 k-points, bands at 4 k-points): 22 s on 16 vCPUs (Intel Xeon).", "Our DFT code, r²SCAN DFPT Γ-point phonons, permittivity and Born charges with their ground state (52 atoms, 16 k-points, 72-point k-mesh for the field's response in a reduced basis): 91 min on 16 vCPUs (Intel Xeon).", "pydefect, finite-size charge corrections, 24 runs: 1 to 4 s each on 4 vCPUs (AMD EPYC), summing to 62 s.", "Its runs, timed or not, include those on the perfect crystal, and the semilocal search for the defect's structures."]}}